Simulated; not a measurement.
{"formula": "YbBe2Si2", "space_group": "P4/nmm", "property": "optical response and colour of a metal", "method": {"name": "r²SCAN", "program": "dft", "known_error": "In our tests on 21 metals, its reflectance near 633 nm missed the measured one by 4 percentage points in the median, but by 19 to 28 in copper, TiN and AuAl₂, and in an earlier test by 38 in VN."}, "notes": ["The spectrum is that of independent particles, without local fields or spin–orbit coupling. The free electrons' damping isn't calculated, but taken as 0.1 eV. The transitions between bands are smeared by 0.1 eV, and their lifetimes, which would smooth peaks and dips, are left out.", "A reflectance is a flat surface's at normal incidence, and the colour is that of its mirror reflection in daylight. They and ε are means over polarisations. The film is free-standing and has that mean ε, and the sunlight is AM1.5G. The sphere is far smaller than the wavelength, and a value for a range is a mean over photon energy. The dip is the lowest clear local minimum from 390 to 750 nm, and its place is only rough.", "Correlation, which makes the electrons of a narrow f band heavier, is left out, so the real plasma energies are probably lower. r²SCAN misplaces the f levels of Yb, so the transitions from or to them are unreliable.", "The lowest plasmon is taken as the first energy at which ε₁ rises through zero with an ε₂ under 2, or under 5 if that zero is sharp. The strongest peak of energy loss can lie far higher. Over 8 eV ε₁ often grazes zero, so the plasmon can be many eV wide, and another zero could have counted. Its energy hasn't been tested against measurement.", "The remaining notes are on the crystal's structure and ground state.", "r²SCAN binds trivalent Yb too weakly, by about 0.6 eV for each Yb atom beyond its usual error, and divalent YbCl₂ by 0.4, in our tests against measurement. It also puts Yb's filled 4f levels too high, which narrows the gap of a compound of divalent Yb or closes it."], "values": {"unscreened_plasma_energy_of_free_electrons_eV": 3.57, "least_unscreened_plasma_energy_over_polarisations_eV": 2.25, "polarisation_of_plasmon_and_onset": "across c", "lowest_plasmon_eV": 16.58, "interband_onset_eV": null, "reflectance_percent": {"450 nm": 45, "550 nm": 49, "633 nm": 54, "650 nm": 54}, "permittivity_at_633_nm": {"ε1": 1.5, "ε2": 21}, "dip_in_reflectance": {"wavelength_nm": 440, "reflectance_percent": 45}, "interband_ε2": {"0.5 eV": 35, "0.75 eV": 37, "1 eV": 52, "1.25 eV": 21, "1.5 eV": 19, "2 eV": 21, "3 eV": 16, "5 eV": 12}, "colour_CIELAB": {"L*": 76, "a*": 3, "b*": 5, "C*": 6}, "sunlight_absorbed_by_an_opaque_piece_percent": 45, "daylight_through_a_10_nm_film_percent": 26, "width_of_hyperbolic_range_eV": 0.0, "absorption_of_a_small_sphere_in_water_um2_per_um3": {"400 to 700 nm": 13, "700 to 1350 nm": 5.1}, "mean_interband_ε2_from_800_to_2500_nm": 33}, "structure": {"origin_choice": 2, "cell": {"a": 3.846, "c": 9.566}, "sites": [["Yb", "2c", 0.25, 0.25, 0.2515], ["Be", "2a", 0.75, 0.25, 0], ["Be", "2c", 0.25, 0.25, 0.633], ["Si", "2b", 0.75, 0.25, 0.5], ["Si", "2c", 0.25, 0.25, 0.8657]], "relaxed_in": "r²SCAN", "starting_structure": "a calculated one from the Alexandria database"}, "ground_state": {"method": "r²SCAN", "program": "dft", "energy_above_hull_meV_per_atom": 17, "magnetic_order": "none"}, "notes_on_the_results": {"notes": ["The free electrons' plasma energy is 3.57 eV (4.1 across c and 2.2 along c). The plasmon is given for light polarised across c, where the crystal conducts best. That polarisation's ε₁ first rises through zero at 0.68 eV, but with an ε₂ of 39 that is too damped to count as a plasmon. The lowest zero that is sharp, or has little loss, is the plasmon at 16.58 eV.", "Up to 8 eV, the mean ε₂ of the transitions between bands has local peaks of 59 at 0.9 eV, 23 at 1.8 eV and 18 at 4.2 eV. For light polarised across c, the ε₂ of the transitions between bands is already over 1 at 0.3 eV, the lowest energy that is looked at, so no onset is given. A clear window, in which it stays under 1 just above the plasmon, is looked for only where the plasmon lies under 5 eV.", "At 633 nm, by axis, ε is −1.7 + 23i across c and 7.9 + 18i along c. Depending on the polarisation, it reflects 58% across c and 47% along c, a contrast of 11 points.", "The absorption of a small sphere of it in water has no strong, clear peak between 0.5 and 5 eV, but rises to 41 μm² per μm³ by 5 eV. The sphere's plasmon needs ε₁ near −3.5 and a small ε₂.", "From 0.92 eV to 1.46 eV, ε₁ is negative for one polarisation and positive for another, and that is the widest of several such stretches. But to count as hyperbolic it has to be larger in size than ε₂ in both, and no such range is 0.05 eV wide. Within that stretch it comes nearest at 1.31 eV, where ε is −11 + 20i across c and 9.4 + 17i along c.", "The remaining notes are on the crystal's structure and ground state.", "Spin–orbit coupling takes the ground state's density of states at the Fermi level from 0.21 to 0.28 per eV per atom."]}, "run_times": {"this_property": ["r²SCAN single point with independent-particle optics (10 atoms, 384 k-points, 192-point k-mesh for the optics, 93 bands, k·p interpolation between the k-points): 1.8 min on 4 vCPUs (Intel Xeon)."]}}